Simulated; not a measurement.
{"material": "amorphous Hf₇₃Ti₂₇ oxide", "nominal_atomic_percent": {"Hf": 24.33, "O": 66.67, "Ti": 9.0}, "how_its_cells_were_made": "The learned potential PET-MAD-S 1.6 cooled 6 melts of about 100 atoms (starting temperature 4300 to 4500 K) at 94 to 99 K/ps, with its pressure corrected to DFT's, to 45% of their starting temperature, and then to 300 K in a few ps. VASP, in r²SCAN+rVV10 without spin, then relaxed each glass's atoms and volume at 0 K. Springs kept the hot anions from pairing. So fast a quench leaves more disorder than a real glass has, and the composition may really crystallise or unmix.", "cells": 6, "density": {"method": "The volume that VASP's r²SCAN+rVV10 gave after the learned potential's quench.", "known_error": "It was 4% from the measured density (root mean square) in 45 oxide glasses and dense films.", "g_per_cm3": 8.17}, "thermal_conductivity": {"method": "Calculated by the harmonic theory of Allen and Feldman, in r²SCAN+rVV10 without spin, by our plane-wave PAW DFT code. That relaxed each cell's atoms again at its volume, to 0.003 eV/Å, and found its force constants by perturbation theory, at 500 eV and Γ. They were interpolated to 4×4×4 wavevectors, with the long-ranged forces of the Born charges. A mode's diffusivity sums its couplings to the others by the heat flux, and we gave that sum's delta function a Gaussian's standard deviation of 1.1 to 1.2 meV, which is four spacings of the lower half of the modes. The modes have Bose–Einstein statistics, and the structure is frozen at every temperature. Anharmonicity, the long free paths of sound waves, any electrons' heat and a film's interfaces are left out.", "known_error": "It usually reads low, and it failed its check on films. For about 55 bulk oxide glasses at room temperature, it gave a median 0.8 of the measured value, and 0.65 to 1.1 for eight in ten. About a quarter of those were measured as diffusivities, which we multiplied by our own heat capacities. For 19 oxide and nitride films the median was 0.8 too, but that range was 0.5 to 1.6, and it predicted the changes between one laboratory's films no better than assuming none. In–Zn and In–Ga–Zn oxides read 0.45 to 0.75, and no oxide of Hf or Zr could be checked. Other temperatures are nearly unchecked, and the cold values can be much lower still, as Si₃N₄'s was at 100 K.", "numerical_tests": "In tests on three to fourteen oxide cells each, other k-points, a higher cutoff or HSE06 moved the value at 300 K by under 2%. Twice the atoms moved Al₂O₃'s by 2%, and SiO₂'s by −1 ± 8%. VASP's force constants, with our own sum, agreed within 3% in two cells.", "at_300_k_w_per_m_k": 0.895, "its_standard_error_over_the_cells": 0.02, "by_cell_at_300_k_w_per_m_k": {"1": 0.918, "2": 0.815, "3": 0.882, "4": 0.924, "5": 0.893, "6": 0.939}, "thermal_diffusivity_at_300_k_mm2_per_s": 0.343, "by_temperature_w_per_m_k": {"100 K": 0.412, "150 K": 0.586, "200 K": 0.722, "250 K": 0.822, "300 K": 0.895, "400 K": 0.988, "500 K": 1.04, "600 K": 1.07}}, "minimum_thermal_conductivity": {"method": "Cahill and Pohl's formula, for comparison, with the speeds of sound from Voigt's averages of VASP's r²SCAN+rVV10 elastic constants. For those a learned potential proposed how the ions follow a strain.", "known_error": "For about 75 oxides and nitrides, the value at 300 K was a median 1.0 times the measured one, and 0.7 to 1.6 for eight in ten. Such cells' Young's moduli average about a fifth under the measured ones, so the speeds are probably a tenth low.", "longitudinal_and_transverse_speeds_km_per_s": [5.1, 2.61], "at_300_k_w_per_m_k": 0.98, "at_high_temperature_w_per_m_k": 1.1}, "thermodynamics": {"method": "Our harmonic sums over the same r²SCAN+rVV10 modes of our DFT code, at constant volume.", "known_error": "They weren't checked against measurements. They leave out anharmonicity, expansion, the glass transition and the configurational entropy.", "heat_capacity_j_per_g_k": {"100 K": 0.128, "150 K": 0.195, "200 K": 0.249, "250 K": 0.289, "300 K": 0.319, "400 K": 0.358, "500 K": 0.379, "600 K": 0.393}, "vibrational_entropy_at_300_k_j_per_k_and_mole_of_atoms": 19.3, "zero_point_energy_mev_per_atom": 70.0}, "vibrations": {"method": "Our sums over the same harmonic r²SCAN+rVV10 modes and Allen–Feldman diffusivities of our DFT code, with the cells pooled. A participation ratio is 1 where all atoms share a mode's energy equally.", "known_error": "They weren't checked against measurements. In four cells of various glasses, VASP's wavenumbers agreed within about 5 cm⁻¹ (root mean square). So small a cell describes the lowest band poorly, and overstates a localised mode's participation ratio.", "columns": ["per cent of the modes", "their mean diffusivity in mm²/s", "per cent of the conductivity at 300 K", "their mean participation ratio at Γ", "per cent of the infrared intensity at Γ, by the Born charges of every cell"], "by_wavenumber_per_cm": {"0 to 50": [1.5, 0.888, 5.2, 0.17, 0.1], "50 to 100": [7.2, 0.485, 13.5, 0.21, 0.7], "100 to 150": [9.4, 0.378, 13.5, 0.25, 1.4], "150 to 200": [8.4, 0.33, 10.2, 0.33, 3.3], "200 to 250": [8.0, 0.285, 8.1, 0.38, 6.4], "250 to 300": [7.2, 0.29, 7.1, 0.38, 9.7], "300 to 350": [7.5, 0.31, 7.5, 0.39, 12.9], "350 to 400": [6.9, 0.324, 6.7, 0.37, 13.2], "400 to 450": [7.1, 0.329, 6.5, 0.37, 12.2], "450 to 500": [7.1, 0.323, 5.9, 0.36, 9.9], "500 to 550": [6.8, 0.301, 4.8, 0.34, 8.6], "550 to 600": [5.7, 0.29, 3.5, 0.3, 6.7], "600 to 650": [4.3, 0.308, 2.6, 0.29, 5.2], "650 to 700": [3.4, 0.314, 1.8, 0.3, 2.9], "700 to 750": [3.4, 0.3, 1.6, 0.27, 2.1], "750 to 800": [3.1, 0.233, 1.0, 0.21, 2.0], "800 to 850": [2.0, 0.136, 0.3, 0.12, 1.2], "850 to 900": [0.9, 0.156, 0.2, 0.06, 1.5], "900 to 950": [0.1, 0.161, 0.0, null, 0.0]}}, "dielectric_response": {"method": "Perturbation theory in r²SCAN+rVV10 by our DFT code, on a shifted 2×2×2 mesh, with the ions' part from the harmonic modes at Γ. One soft mode can dominate that part in a cell, so these are medians over every cell.", "known_error": "These weren't themselves checked against measurements. In 356 oxide cells both constants were a median 2% above those of a method in VASP, whose static constant erred by about 25% against measured oxides. That one was 1.6 to 1.8 times too high for five of nine films with much La or Zr, and only 0.4 to 0.6 of the four highest measured constants, those of Nb₂O₅, SrTa₂O₆, LaLuO₃ and a bismuth borate.", "electronic_dielectric_constant": 4.78, "static_dielectric_constant": 22.0, "mean_born_charges_e": {"Hf": 5.16, "O": -2.52, "Ti": 4.74}}, "run_times": ["r²SCAN+rVV10 relaxation, perturbation theory with a field and Allen–Feldman sums in our DFT code, 6 runs (99 to 102 atoms): 722 to 1,155 s each on 16 vCPUs (AMD EPYC)."]}